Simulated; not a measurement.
{"material": "amorphous Sn₇₀Si₃₀ oxide", "nominal_atomic_percent": {"O": 66.67, "Si": 10.0, "Sn": 23.33}, "how_its_cells_were_made": "The learned potential PET-MAD-S 1.6 cooled 6 melts of about 100 atoms (starting temperature 3400 to 4100 K) at 75 to 90 K/ps, with its pressure corrected to DFT's, to 45% of their starting temperature, and then to 300 K in a few ps. VASP, in r²SCAN+rVV10 without spin, then relaxed each glass's atoms and volume at 0 K. Springs kept the hot anions from pairing. So fast a quench leaves more disorder than a real glass has, and the composition may really crystallise or unmix.", "cell": "Number 4 of 6. One cell's values scatter about the glass's.", "atoms_in_the_cell": {"O": 66, "Si": 10, "Sn": 23}, "structure": {"method": "A learned potential's quench, last relaxed in r²SCAN+rVV10 by our DFT code.", "cubic_cell_side_angstrom": 10.761, "positions_angstrom": {"O": [[6.26, 8.57, 8.89], [10.66, 9.2, 0.27], [6.4, 4.23, 0.4], [5.31, 2.88, 9.1], [4.99, 7.92, 4.43], [7.9, 4.61, 5.87], [8.59, 6.83, 7.37], [7.78, 9.38, 0.37], [9.11, 8.09, 9.39], [3.39, 1.86, 5.39], [8.54, 10.32, 5.14], [1.42, 3.36, 6.03], [8.53, 0.23, 2.59], [10.07, 3.7, 4.24], [9.91, 0.35, 9.37], [0.83, 0.67, 4.84], [1.23, 8.2, 5.41], [9.25, 1.71, 6.22], [5.87, 9.49, 2.53], [9.56, 5.53, 10.2], [8.23, 2.86, 1.38], [0.3, 5.86, 6.38], [2.78, 6.03, 5.26], [9.32, 7.47, 1.41], [3.85, 8.35, 9.91], [9.83, 9.11, 7.21], [9.35, 4.58, 7.76], [3.43, 10.31, 3.84], [4.7, 10.76, 8.92], [0.45, 6.26, 3.8], [6.12, 0.29, 4.94], [7.51, 0.01, 7.44], [5.66, 1.4, 2.16], [3.72, 6.25, 7.79], [1.31, 5.28, 9.08], [2.96, 1.77, 2.61], [7.69, 2.17, 4.35], [10.52, 4.52, 1.88], [6.57, 1.09, 10.54], [6.67, 2.06, 6.62], [1.41, 6.64, 0.58], [4.26, 3.86, 1.65], [4.23, 5.52, 10.13], [2.93, 1.8, 8.21], [2.27, 4.17, 3.35], [0.2, 2.31, 7.89], [1.2, 10.38, 7.07], [2.09, 10.48, 9.69], [10.26, 2.99, 10.28], [4.97, 3.35, 4.02], [6.78, 6.67, 1.66], [8.3, 2.36, 8.99], [1.04, 7.8, 8.67], [2.36, 9.28, 1.8], [6.68, 8.39, 6.2], [3.89, 6.88, 1.97], [8.11, 8.06, 3.61], [3.66, 1.44, 0.06], [6.17, 6.0, 7.0], [7.14, 4.83, 8.77], [2.01, 3.5, 0.67], [0.2, 9.38, 3.27], [4.69, 4.03, 6.47], [4.08, 8.9, 7.28], [8.67, 5.62, 3.22], [0.29, 1.57, 2.25]], "Si": [[3.24, 0.79, 9.42], [9.93, 1.92, 9.08], [1.22, 6.61, 5.27], [9.13, 8.6, 0.16], [7.82, 1.0, 5.75], [7.79, 5.4, 7.33], [2.72, 3.32, 2.08], [8.12, 6.94, 2.49], [10.19, 5.05, 3.32], [4.74, 9.09, 8.76]], "Sn": [[4.59, 1.22, 3.89], [1.56, 0.24, 2.97], [0.72, 8.09, 1.78], [5.16, 5.66, 1.15], [7.9, 8.77, 7.77], [0.46, 9.73, 8.83], [0.57, 4.67, 0.11], [10.38, 6.34, 8.31], [8.3, 3.92, 10.42], [6.52, 1.34, 8.53], [5.25, 2.51, 0.47], [6.83, 9.24, 4.43], [9.24, 2.07, 2.86], [2.66, 6.81, 9.51], [10.65, 9.73, 5.46], [6.41, 3.52, 5.31], [1.81, 1.44, 6.63], [10.15, 3.49, 6.3], [3.14, 3.97, 5.13], [5.06, 4.79, 8.36], [4.05, 8.66, 2.79], [4.79, 7.35, 6.33], [7.01, 0.05, 1.44]]}}, "density": {"method": "The volume that VASP's r²SCAN+rVV10 gave after the learned potential's quench.", "known_error": "It was 4% from the measured density (root mean square) in 45 oxide glasses and dense films.", "g_per_cm3": 5.42}, "thermal_conductivity": {"method": "Calculated by the harmonic theory of Allen and Feldman, in r²SCAN+rVV10 without spin, by our plane-wave PAW DFT code. That relaxed the cell's atoms again at its volume, to 0.003 eV/Å, and found its force constants by perturbation theory, at 500 eV and Γ. They were interpolated to 4×4×4 wavevectors, with the long-ranged forces of the Born charges. A mode's diffusivity sums its couplings to the others by the heat flux, and we gave that sum's delta function a Gaussian's standard deviation of 1.3 meV, which is four spacings of the lower half of the modes. The modes have Bose–Einstein statistics, and the structure is frozen at every temperature. Anharmonicity, the long free paths of sound waves, any electrons' heat and a film's interfaces are left out.", "known_error": "It usually reads low, and it failed its check on films. For about 55 bulk oxide glasses at room temperature, it gave a median 0.8 of the measured value, and 0.65 to 1.1 for eight in ten. About a quarter of those were measured as diffusivities, which we multiplied by our own heat capacities. For 19 oxide and nitride films the median was 0.8 too, but that range was 0.5 to 1.6, and it predicted the changes between one laboratory's films no better than assuming none. In–Zn and In–Ga–Zn oxides read 0.45 to 0.75, and no oxide of Hf or Zr could be checked. Other temperatures are nearly unchecked, and the cold values can be much lower still, as Si₃N₄'s was at 100 K.", "at_300_k_w_per_m_k": 0.712, "along_x_y_and_z_at_300_k_w_per_m_k": [0.744, 0.7, 0.693], "by_temperature_w_per_m_k": {"100 K": 0.397, "150 K": 0.524, "200 K": 0.61, "250 K": 0.67, "300 K": 0.712, "400 K": 0.765, "500 K": 0.795, "600 K": 0.813}}, "dielectric_response": {"method": "Perturbation theory in r²SCAN+rVV10 by our DFT code, on a shifted 2×2×2 mesh, with the ions' part from the harmonic modes at Γ. One soft mode can dominate that part in a cell.", "known_error": "These weren't themselves checked against measurements. In 356 oxide cells both constants were a median 2% above those of a method in VASP, whose static constant erred by about 25% against measured oxides. That one was 1.6 to 1.8 times too high for five of nine films with much La or Zr, and only 0.4 to 0.6 of the four highest measured constants, those of Nb₂O₅, SrTa₂O₆, LaLuO₃ and a bismuth borate.", "electronic_dielectric_constant": 3.73, "static_dielectric_constant": 13.8, "mean_born_charges_e": {"O": -1.95, "Si": 3.44, "Sn": 4.09}}, "run_times": ["r²SCAN+rVV10 relaxation, perturbation theory with a field and Allen–Feldman sums in our DFT code (99 atoms): 554 s on 16 vCPUs (AMD EPYC)."]}